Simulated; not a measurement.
{"material": "amorphous Si₀.₈Zn₀.₂O₁.₈ on 4H-SiC", "family": "amorphous insulators on GaN and silicon carbide", "design": {"channel": "4H-SiC", "host": "Si", "guest": "Zn", "share": 0.2, "nitrogen": 0}, "what": "one periodic stack of amorphous Si₀.₈Zn₀.₂O₁.₈ and 4H-SiC(0001), with two interfaces", "formula": "Zn8C120H24O84Si152", "method": "Quenched from the melt with the learned potential PET-MAD, and partly relaxed in r²SCAN with the channel's inner planes held. The barriers use this stack's line-up, HSE06 edges for the channel, and dielectric-dependent PBE0 edges for the vibrating glass. The channel is two mirrored halves, whose backs are capped with hydrogen and face each other across a gap.", "check_against_measurements": {"summary": "Barriers for holes were compared with 18 photoemission values from three groups, mostly of simple oxides on GaN. A change of insulator within one group's values was 0.63 eV off, against 1.03 eV for predicting no change, but among the metal oxides alone it was hardly better than predicting no change. Barriers for electrons failed the same check (1.6 eV off, no better than no change), and oxynitrides, the interface's own dipole and the other properties are unchecked.", "properties": {"barrier for holes": {"bar": "missed, with an error in a change of 0.63 eV, where 0.5 was allowed and predicting no change gives 1.03", "least_change_taken_as_resolved": "0.65 eV"}}, "failed": {"barrier for electrons": "an error in a change of 1.63 eV, against a bar of 0.50 and 1.60 for predicting no change"}}, "known_limit": "Against 12 measured cases on GaN and SiC, ten of this method's conduction edges were within about 0.8 eV, as often high as low. MgO's was about 3 eV too low, and that of an oxide of Al and Ti 1.5 eV too high. So a change in the barrier for electrons between insulators was no better than predicting none.", "caveats": ["By our own rule, a cell is partly crystallised if its cations' strongest Bragg peak is over half a perfect crystal's. Glassy ones have 0.15 to 0.4 of it, and some lie between.", "The hybrid's gaps of these glasses can miss those of real films by about 2 eV either way. Silica's is 9.9 eV against a measured 8.9 (Afanas'ev and Stesmans, 2000), and MgO's barriers on GaN are 2.3 eV for holes and 0.1 for electrons, against a measured 1.2 and 2.8 (Supardan and colleagues, 2019)."], "against_photoemission": "This very pair wasn't compared. In the check's SiO₂ on 4H-SiC, the insulator's conduction edge over the channel's valence edge is 0.13 eV above one group's measured value, and the barrier for holes is 0.88 eV above one group's measured value. This design may miss by another amount.", "quench_ps": 13.8, "partly_crystallised": false, "strongest_bragg_peak_of_the_cations": 0.184, "barriers_ev": {"electrons": 2.147, "holes": 2.997}, "r2scan_gap_at_one_k_point_ev": 2.197, "largest_force_left_ev_angstrom": 0.051, "structure_from_learned_potential": {"lattice_angstrom": [[9.228, 5.328, 0.0], [-9.228, 5.328, 0.0], [0.0, 0.0, 48.405]], "sites_fractional": [["Si", 0.9988, 0.4994, 0.5638], ["Si", 0.165, 0.8233, 0.5673], ["Si", 0.0043, 0.0008, 0.5673], ["Si", 0.1692, 0.3393, 0.5656], ["Si", 0.3416, 0.6728, 0.5648], ["Si", 0.335, 0.1706, 0.5658], ["Si", 0.5006, 0.5023, 0.5636], ["Si", 0.6634, 0.841, 0.5673], ["Si", 0.4998, 0.0101, 0.5662], ["Si", 0.6696, 0.3426, 0.5648], ["Si", 0.8311, 0.6706, 0.5655], ["Si", 0.8373, 0.1686, 0.5678], ["C", 0.1699, 0.6644, 0.5524], ["C", 0.3283, 0.9984, 0.554], ["C", 0.1683, 0.1706, 0.5538], ["C", 0.3356, 0.5038, 0.5523], ["C", 0.5022, 0.8434, 0.5528], ["C", 0.5006, 0.3349, 0.5517], ["C", 0.6667, 0.6741, 0.553], ["C", 0.8348, 0.0014, 0.5545], ["C", 0.6711, 0.1733, 0.5544], ["C", 0.8348, 0.5063, 0.5521], ["C", 0.0018, 0.8319, 0.5541], ["C", 0.9995, 0.3328, 0.5529], ["Si", 0.1675, 0.6666, 0.5137], ["Si", 0.3317, 0.999, 0.5145], ["Si", 0.1668, 0.1672, 0.5144], ["Si", 0.3334, 0.5004, 0.5136], ["Si", 0.5007, 0.8355, 0.5139], ["Si", 0.4998, 0.3331, 0.5134], ["Si", 0.6671, 0.6688, 0.514], ["Si", 0.8333, 0.0001, 0.5149], ["Si", 0.6677, 0.1677, 0.5145], ["Si", 0.8334, 0.5013, 0.5135], ["Si", 0.0004, 0.8328, 0.5145], ["Si", 0.9995, 0.3324, 0.514], ["C", 0.1667, 0.5, 0.5012], ["C", 0.3333, 0.8333, 0.5012], ["C", 0.1667, 1.0, 0.5012], ["C", 0.3333, 0.3333, 0.5012], ["C", 0.5, 0.6667, 0.5012], ["C", 0.5, 0.1667, 0.5012], ["C", 0.6667, 0.5, 0.5012], ["C", 0.8333, 0.8333, 0.5012], ["C", 0.6667, 1.0, 0.5012], ["C", 0.8333, 0.3333, 0.5012], ["C", 0.0, 0.6667, 0.5012], ["C", 0.0, 0.1667, 0.5012], ["Si", 0.1667, 0.5, 0.4621], ["Si", 0.3333, 0.8333, 0.4621], ["Si", 0.1667, 1.0, 0.4621], ["Si", 0.3333, 0.3333, 0.4621], ["Si", 0.5, 0.6667, 0.4621], ["Si", 0.5, 0.1667, 0.4621], ["Si", 0.6667, 0.5, 0.4621], ["Si", 0.8333, 0.8333, 0.4621], ["Si", 0.6667, 1.0, 0.4621], ["Si", 0.8333, 0.3333, 0.4621], ["Si", 0.0, 0.6667, 0.4621], ["Si", 0.0, 0.1667, 0.4621], ["C", 0.1667, 0.6667, 0.4491], ["C", 0.3333, 0.0, 0.4491], ["C", 0.1667, 0.1667, 0.4491], ["C", 0.3333, 0.5, 0.4491], ["C", 0.5, 0.8333, 0.4491], ["C", 0.5, 0.3333, 0.4491], ["C", 0.6667, 0.6667, 0.4491], ["C", 0.8333, 0.0, 0.4491], ["C", 0.6667, 0.1667, 0.4491], ["C", 0.8333, 0.5, 0.4491], ["C", 0.0, 0.8333, 0.4491], ["C", 0.0, 0.3333, 0.4491], ["Si", 0.1667, 0.6667, 0.4101], ["Si", 0.3333, 0.0, 0.4101], ["Si", 0.1667, 0.1667, 0.4101], ["Si", 0.3333, 0.5, 0.4101], ["Si", 0.5, 0.8333, 0.4101], ["Si", 0.5, 0.3333, 0.4101], ["Si", 0.6667, 0.6667, 0.4101], ["Si", 0.8333, 0.0, 0.4101], ["Si", 0.6667, 0.1667, 0.4101], ["Si", 0.8333, 0.5, 0.4101], ["Si", 0.0, 0.8333, 0.4101], ["Si", 0.0, 0.3333, 0.4101], ["C", 1.0, 0.5, 0.3972], ["C", 0.1667, 0.8333, 0.3972], ["C", 0.0, 0.0, 0.3972], ["C", 0.1667, 0.3333, 0.3972], ["C", 0.3333, 0.6667, 0.3972], ["C", 0.3333, 0.1667, 0.3972], ["C", 0.5, 0.5, 0.3972], ["C", 0.6667, 0.8333, 0.3972], ["C", 0.5, 1.0, 0.3972], ["C", 0.6667, 0.3333, 0.3972], ["C", 0.8333, 0.6667, 0.3972], ["C", 0.8333, 0.1667, 0.3972], ["Si", 1.0, 0.5, 0.3581], ["Si", 0.1667, 0.8333, 0.3581], ["Si", 0.0, 0.0, 0.3581], ["Si", 0.1667, 0.3333, 0.3581], ["Si", 0.3333, 0.6667, 0.3581], ["Si", 0.3333, 0.1667, 0.3581], ["Si", 0.5, 0.5, 0.3581], ["Si", 0.6667, 0.8333, 0.3581], ["Si", 0.5, 1.0, 0.3581], ["Si", 0.6667, 0.3333, 0.3581], ["Si", 0.8333, 0.6667, 0.3581], ["Si", 0.8333, 0.1667, 0.3581], ["C", 0.1667, 0.6667, 0.3451], ["C", 0.3333, 0.0, 0.3451], ["C", 0.1667, 0.1667, 0.3451], ["C", 0.3333, 0.5, 0.3451], ["C", 0.5, 0.8333, 0.3451], ["C", 0.5, 0.3333, 0.3451], ["C", 0.6667, 0.6667, 0.3451], ["C", 0.8333, 0.0, 0.3451], ["C", 0.6667, 0.1667, 0.3451], ["C", 0.8333, 0.5, 0.3451], ["C", 0.0, 0.8333, 0.3451], ["C", 0.0, 0.3333, 0.3451], ["H", 0.1667, 0.6667, 0.3229], ["H", 0.3333, 0.0, 0.3229], ["H", 0.1667, 0.1667, 0.3229], ["H", 0.3333, 0.5, 0.3229], ["H", 0.5, 0.8333, 0.3229], ["H", 0.5, 0.3333, 0.3229], ["H", 0.6667, 0.6667, 0.3229], ["H", 0.8333, 0.0, 0.3229], ["H", 0.6667, 0.1667, 0.3229], ["H", 0.8333, 0.5, 0.3229], ["H", 0.0, 0.8333, 0.3229], ["H", 0.0, 0.3333, 0.3229], ["Si", 0.998, 0.4988, 0.0005], ["Si", 0.1635, 0.8376, 0.9989], ["Si", 0.9956, 0.9997, 0.0014], ["Si", 0.1627, 0.3331, 0.0011], ["Si", 0.3278, 0.6643, 0.9982], ["Si", 0.3254, 0.1653, 0.9997], ["Si", 0.4975, 0.5008, 0.0019], ["Si", 0.666, 0.8313, 0.9991], ["Si", 0.5003, 0.015, 0.9971], ["Si", 0.6701, 0.3357, 0.0006], ["Si", 0.8312, 0.6678, 0.0015], ["Si", 0.8299, 0.1627, 0.9987], ["C", 0.1653, 0.67, 0.012], ["C", 0.3311, 0.0016, 0.0124], ["C", 0.163, 0.1676, 0.0137], ["C", 0.3309, 0.5015, 0.0134], ["C", 0.4978, 0.8377, 0.0087], ["C", 0.497, 0.3313, 0.012], ["C", 0.6644, 0.6676, 0.0144], ["C", 0.8286, 0.9968, 0.0129], ["C", 0.6665, 0.1679, 0.0131], ["C", 0.8339, 0.5023, 0.0132], ["C", 0.9983, 0.8336, 0.0136], ["C", 0.9954, 0.3312, 0.0134], ["Si", 0.1667, 0.6677, 0.0515], ["Si", 0.3333, 0.0002, 0.0516], ["Si", 0.1662, 0.167, 0.0524], ["Si", 0.3328, 0.5006, 0.0522], ["Si", 0.4996, 0.8346, 0.0507], ["Si", 0.4991, 0.3322, 0.0518], ["Si", 0.6666, 0.6675, 0.0526], ["Si", 0.8322, 0.9992, 0.0519], ["Si", 0.6665, 0.1665, 0.0518], ["Si", 0.8337, 0.5002, 0.0522], ["Si", 1.0, 0.8333, 0.0523], ["Si", 0.9987, 0.3325, 0.052], ["C", 0.1667, 0.5, 0.0649], ["C", 0.3333, 0.8333, 0.0649], ["C", 0.1667, 1.0, 0.0649], ["C", 0.3333, 0.3333, 0.0649], ["C", 0.5, 0.6667, 0.0649], ["C", 0.5, 0.1667, 0.0649], ["C", 0.6667, 0.5, 0.0649], ["C", 0.8333, 0.8333, 0.0649], ["C", 0.6667, 1.0, 0.0649], ["C", 0.8333, 0.3333, 0.0649], ["C", 0.0, 0.6667, 0.0649], ["C", 0.0, 0.1667, 0.0649], ["Si", 0.1667, 0.5, 0.104], ["Si", 0.3333, 0.8333, 0.104], ["Si", 0.1667, 1.0, 0.104], ["Si", 0.3333, 0.3333, 0.104], ["Si", 0.5, 0.6667, 0.104], ["Si", 0.5, 0.1667, 0.104], ["Si", 0.6667, 0.5, 0.104], ["Si", 0.8333, 0.8333, 0.104], ["Si", 0.6667, 1.0, 0.104], ["Si", 0.8333, 0.3333, 0.104], ["Si", 0.0, 0.6667, 0.104], ["Si", 0.0, 0.1667, 0.104], ["C", 0.1667, 0.6667, 0.1171], ["C", 0.3333, 0.0, 0.1171], ["C", 0.1667, 0.1667, 0.1171], ["C", 0.3333, 0.5, 0.1171], ["C", 0.5, 0.8333, 0.1171], ["C", 0.5, 0.3333, 0.1171], ["C", 0.6667, 0.6667, 0.1171], ["C", 0.8333, 0.0, 0.1171], ["C", 0.6667, 0.1667, 0.1171], ["C", 0.8333, 0.5, 0.1171], ["C", 0.0, 0.8333, 0.1171], ["C", 0.0, 0.3333, 0.1171], ["Si", 0.1667, 0.6667, 0.1561], ["Si", 0.3333, 0.0, 0.1561], ["Si", 0.1667, 0.1667, 0.1561], ["Si", 0.3333, 0.5, 0.1561], ["Si", 0.5, 0.8333, 0.1561], ["Si", 0.5, 0.3333, 0.1561], ["Si", 0.6667, 0.6667, 0.1561], ["Si", 0.8333, 0.0, 0.1561], ["Si", 0.6667, 0.1667, 0.1561], ["Si", 0.8333, 0.5, 0.1561], ["Si", 0.0, 0.8333, 0.1561], ["Si", 0.0, 0.3333, 0.1561], ["C", 1.0, 0.5, 0.1689], ["C", 0.1667, 0.8333, 0.1689], ["C", 0.0, 0.0, 0.1689], ["C", 0.1667, 0.3333, 0.1689], ["C", 0.3333, 0.6667, 0.1689], ["C", 0.3333, 0.1667, 0.1689], ["C", 0.5, 0.5, 0.1689], ["C", 0.6667, 0.8333, 0.1689], ["C", 0.5, 1.0, 0.1689], ["C", 0.6667, 0.3333, 0.1689], ["C", 0.8333, 0.6667, 0.1689], ["C", 0.8333, 0.1667, 0.1689], ["Si", 1.0, 0.5, 0.2081], ["Si", 0.1667, 0.8333, 0.2081], ["Si", 0.0, 0.0, 0.2081], ["Si", 0.1667, 0.3333, 0.2081], ["Si", 0.3333, 0.6667, 0.2081], ["Si", 0.3333, 0.1667, 0.2081], ["Si", 0.5, 0.5, 0.2081], ["Si", 0.6667, 0.8333, 0.2081], ["Si", 0.5, 1.0, 0.2081], ["Si", 0.6667, 0.3333, 0.2081], ["Si", 0.8333, 0.6667, 0.2081], ["Si", 0.8333, 0.1667, 0.2081], ["C", 0.1667, 0.6667, 0.2211], ["C", 0.3333, 0.0, 0.2211], ["C", 0.1667, 0.1667, 0.2211], ["C", 0.3333, 0.5, 0.2211], ["C", 0.5, 0.8333, 0.2211], ["C", 0.5, 0.3333, 0.2211], ["C", 0.6667, 0.6667, 0.2211], ["C", 0.8333, 0.0, 0.2211], ["C", 0.6667, 0.1667, 0.2211], ["C", 0.8333, 0.5, 0.2211], ["C", 0.0, 0.8333, 0.2211], ["C", 0.0, 0.3333, 0.2211], ["H", 0.1667, 0.6667, 0.2432], ["H", 0.3333, 0.0, 0.2432], ["H", 0.1667, 0.1667, 0.2432], ["H", 0.3333, 0.5, 0.2432], ["H", 0.5, 0.8333, 0.2432], ["H", 0.5, 0.3333, 0.2432], ["H", 0.6667, 0.6667, 0.2432], ["H", 0.8333, 0.0, 0.2432], ["H", 0.6667, 0.1667, 0.2432], ["H", 0.8333, 0.5, 0.2432], ["H", 0.0, 0.8333, 0.2432], ["H", 0.0, 0.3333, 0.2432], ["O", 0.803, 0.6584, 0.601], ["Si", 0.4322, 0.1164, 0.6197], ["O", 0.0191, 0.4703, 0.8129], ["O", 0.8822, 0.5924, 0.7954], ["O", 0.8225, 0.1426, 0.9659], ["O", 0.4765, 0.499, 0.8089], ["Si", 0.2021, 0.2978, 0.762], ["O", 0.9027, 0.3811, 0.8847], ["O", 0.5638, 0.8694, 0.9109], ["O", 0.0054, 0.9981, 0.9678], ["Si", 0.5494, 0.8654, 0.8792], ["Si", 0.0071, 0.9641, 0.8391], ["O", 0.2986, 0.6324, 0.9644], ["O", 0.7342, 0.3394, 0.6853], ["O", 0.1313, 0.3838, 0.7456], ["Si", 0.0379, 0.4658, 0.7489], ["Si", 0.4932, 0.7729, 0.6219], ["O", 0.4963, 0.035, 0.5998], ["Si", 0.152, 0.4835, 0.954], ["O", 0.674, 0.0654, 0.8181], ["Si", 0.2532, 0.8004, 0.8524], ["O", 0.4965, 0.0505, 0.6803], ["O", 0.1639, 0.2354, 0.8894], ["O", 0.3692, 0.6863, 0.5982], ["O", 0.2992, 0.5889, 0.8069], ["O", 0.9899, 0.4967, 0.5974], ["O", 0.3579, 0.355, 0.7452], ["O", 0.3219, 0.4132, 0.6451], ["O", 0.6207, 0.5042, 0.6442], ["O", 0.436, 0.8524, 0.6428], ["Si", 0.0422, 0.0752, 0.8999], ["O", 0.4509, 0.124, 0.8184], ["O", 0.3582, 0.1827, 0.5995], ["O", 0.8904, 0.3722, 0.7664], ["O", 0.0325, 0.28, 0.6443], ["O", 0.7129, 0.4624, 0.7295], ["O", 0.5142, 0.5198, 0.9684], ["Si", 0.3227, 0.1019, 0.8397], ["O", 0.6906, 0.1775, 0.9229], ["Si", 0.147, 0.0048, 0.9533], ["Si", 0.6135, 0.6581, 0.8011], ["O", 0.5537, 0.2295, 0.6409], ["O", 0.2762, 0.4139, 0.8483], ["O", 0.6415, 0.8494, 0.6015], ["Si", 0.7154, 0.9438, 0.8265], ["O", 0.5051, 0.0611, 0.9639], ["Zn", 0.3372, 0.3506, 0.7053], ["O", 0.5309, 0.6821, 0.6433], ["O", 0.2113, 0.3215, 0.7949], ["O", 0.2087, 0.8093, 0.6777], ["Si", 0.487, 0.5264, 0.6566], ["Si", 0.7758, 0.3952, 0.8696], ["O", 0.014, 0.4935, 0.9668], ["Si", 0.6538, 0.505, 0.612], ["Zn", 0.9011, 0.2658, 0.9164], ["Si", 0.8273, 0.4755, 0.7077], ["O", 0.2924, 0.1455, 0.9661], ["O", 0.8453, 0.5235, 0.8468], ["Si", 0.8719, 0.4341, 0.7955], ["O", 0.6876, 0.3401, 0.9673], ["Si", 0.6358, 0.1994, 0.6665], ["O", 0.5153, 0.2877, 0.9281], ["O", 0.2143, 0.7604, 0.8195], ["Si", 0.0912, 0.6243, 0.6188], ["Zn", 0.1146, 0.0872, 0.7237], ["O", 0.7108, 0.317, 0.8045], ["Si", 0.6218, 0.1811, 0.8245], ["Zn", 0.7199, 0.0002, 0.9364], ["Zn", 0.0502, 0.064, 0.664], ["Zn", 0.8917, 0.8513, 0.6257], ["Si", 0.5982, 0.2124, 0.9445], ["O", 0.9101, 0.0869, 0.9133], ["O", 0.1383, 0.6147, 0.7676], ["O", 0.3829, 0.2435, 0.8589], ["O", 0.516, 0.5043, 0.5971], ["O", 0.6643, 0.2379, 0.8559], ["O", 0.6867, 0.9172, 0.8601], ["O", 0.3072, 0.0019, 0.64], ["O", 0.4337, 0.4385, 0.8945], ["O", 0.4832, 0.5132, 0.6891], ["O", 0.687, 0.4434, 0.8892], ["Si", 0.6632, 0.65, 0.955], ["O", 0.1625, 0.3479, 0.9674], ["O", 0.4069, 0.8029, 0.8612], ["O", 0.8854, 0.9903, 0.8235], ["O", 0.9985, 0.8629, 0.66], ["O", 0.8459, 0.1686, 0.6016], ["O", 0.1841, 0.5598, 0.6341], ["O", 0.9913, 0.8076, 0.833], ["O", 0.674, 0.3767, 0.5982], ["O", 0.0146, 0.9925, 0.5998], ["O", 0.1582, 0.7777, 0.6007], ["O", 0.8718, 0.0077, 0.6446], ["Zn", 0.0928, 0.5426, 0.8925], ["O", 0.9951, 0.6353, 0.6428], ["Si", 0.3126, 0.4513, 0.8159], ["O", 0.6052, 0.8035, 0.8089], ["Si", 0.182, 0.4065, 0.6306], ["O", 0.1571, 0.8637, 0.965], ["O", 0.6705, 0.8062, 0.9641], ["O", 0.9128, 0.6363, 0.6923], ["O", 0.8115, 0.6645, 0.9677], ["O", 0.6496, 0.66, 0.7694], ["Si", 0.8621, 0.6477, 0.8258], ["Si", 0.3611, 0.9231, 0.6622], ["Si", 0.5677, 0.4358, 0.91], ["O", 0.975, 0.4751, 0.7189], ["O", 0.1696, 0.0766, 0.8273], ["O", 0.7451, 0.1564, 0.6519], ["O", 0.0961, 0.1236, 0.7581], ["O", 0.9943, 0.9765, 0.8721], ["O", 0.1225, 0.014, 0.9207], ["Si", 0.3121, 0.3317, 0.8729], ["O", 0.7231, 0.6658, 0.8252], ["O", 0.1308, 0.6959, 0.8726], ["Zn", 0.5818, 0.4962, 0.748], ["O", 0.65, 0.5993, 0.9237], ["Si", 0.87, 0.1512, 0.6345], ["Si", 0.0321, 0.738, 0.67], ["Si", 0.1657, 0.6143, 0.8014], ["O", 0.1899, 0.1638, 0.6908], ["O", 0.291, 0.9642, 0.8582], ["O", 0.1153, 0.4455, 0.922], ["O", 0.1781, 0.358, 0.5988]]}, "structure_after_r2scan": {"lattice_angstrom": [[9.228, 5.328, 0.0], [-9.228, 5.328, 0.0], [0.0, 0.0, 48.405]], "sites_fractional": [["Si", 0.9993, 0.4981, 0.564], ["Si", 0.1662, 0.8225, 0.5673], ["Si", 0.0055, 0.9989, 0.5676], ["Si", 0.1697, 0.3378, 0.5659], ["Si", 0.3417, 0.6706, 0.5649], ["Si", 0.336, 0.1691, 0.5662], ["Si", 0.5008, 0.5005, 0.5637], ["Si", 0.6638, 0.8385, 0.5673], ["Si", 0.5003, 0.0077, 0.5663], ["Si", 0.6699, 0.3404, 0.5649], ["Si", 0.8316, 0.6687, 0.5656], ["Si", 0.838, 0.1666, 0.5679], ["C", 0.1703, 0.6632, 0.5525], ["C", 0.3292, 0.9975, 0.554], ["C", 0.169, 0.1694, 0.5541], ["C", 0.3358, 0.502, 0.5524], ["C", 0.5024, 0.8414, 0.5529], ["C", 0.5008, 0.3333, 0.5519], ["C", 0.667, 0.6721, 0.5531], ["C", 0.8356, 0.9996, 0.5547], ["C", 0.6716, 0.1714, 0.5545], ["C", 0.8352, 0.5044, 0.5522], ["C", 0.0022, 0.8305, 0.5541], ["C", 0.0001, 0.3316, 0.5531], ["Si", 0.1676, 0.6663, 0.5138], ["Si", 0.3317, 0.9988, 0.5145], ["Si", 0.167, 0.167, 0.5146], ["Si", 0.3334, 0.5001, 0.5137], ["Si", 0.5006, 0.8352, 0.5141], ["Si", 0.4997, 0.3328, 0.5136], ["Si", 0.6672, 0.6685, 0.514], ["Si", 0.8335, 0.9996, 0.515], ["Si", 0.6679, 0.1675, 0.5146], ["Si", 0.8335, 0.501, 0.5136], ["Si", 0.0004, 0.8324, 0.5146], ["Si", 0.9996, 0.3322, 0.5141], ["C", 0.1667, 0.5, 0.5012], ["C", 0.3333, 0.8333, 0.5012], ["C", 0.1667, 1.0, 0.5012], ["C", 0.3333, 0.3333, 0.5012], ["C", 0.5, 0.6667, 0.5012], ["C", 0.5, 0.1667, 0.5012], ["C", 0.6667, 0.5, 0.5012], ["C", 0.8333, 0.8333, 0.5012], ["C", 0.6667, 1.0, 0.5012], ["C", 0.8333, 0.3333, 0.5012], ["C", 0.0, 0.6667, 0.5012], ["C", 0.0, 0.1667, 0.5012], ["Si", 0.1667, 0.5, 0.4621], ["Si", 0.3333, 0.8333, 0.4621], ["Si", 0.1667, 1.0, 0.4621], ["Si", 0.3333, 0.3333, 0.4621], ["Si", 0.5, 0.6667, 0.4621], ["Si", 0.5, 0.1667, 0.4621], ["Si", 0.6667, 0.5, 0.4621], ["Si", 0.8333, 0.8333, 0.4621], ["Si", 0.6667, 1.0, 0.4621], ["Si", 0.8333, 0.3333, 0.4621], ["Si", 0.0, 0.6667, 0.4621], ["Si", 0.0, 0.1667, 0.4621], ["C", 0.1667, 0.6667, 0.4491], ["C", 0.3333, 0.0, 0.4491], ["C", 0.1667, 0.1667, 0.4491], ["C", 0.3333, 0.5, 0.4491], ["C", 0.5, 0.8333, 0.4491], ["C", 0.5, 0.3333, 0.4491], ["C", 0.6667, 0.6667, 0.4491], ["C", 0.8333, 0.0, 0.4491], ["C", 0.6667, 0.1667, 0.4491], ["C", 0.8333, 0.5, 0.4491], ["C", 0.0, 0.8333, 0.4491], ["C", 0.0, 0.3333, 0.4491], ["Si", 0.1667, 0.6667, 0.4101], ["Si", 0.3333, 0.0, 0.4101], ["Si", 0.1667, 0.1667, 0.4101], ["Si", 0.3333, 0.5, 0.4101], ["Si", 0.5, 0.8333, 0.4101], ["Si", 0.5, 0.3333, 0.4101], ["Si", 0.6667, 0.6667, 0.4101], ["Si", 0.8333, 0.0, 0.4101], ["Si", 0.6667, 0.1667, 0.4101], ["Si", 0.8333, 0.5, 0.4101], ["Si", 0.0, 0.8333, 0.4101], ["Si", 0.0, 0.3333, 0.4101], ["C", 1.0, 0.5, 0.3972], ["C", 0.1667, 0.8333, 0.3972], ["C", 0.0, 0.0, 0.3972], ["C", 0.1667, 0.3333, 0.3972], ["C", 0.3333, 0.6667, 0.3972], ["C", 0.3333, 0.1667, 0.3972], ["C", 0.5, 0.5, 0.3972], ["C", 0.6667, 0.8333, 0.3972], ["C", 0.5, 1.0, 0.3972], ["C", 0.6667, 0.3333, 0.3972], ["C", 0.8333, 0.6667, 0.3972], ["C", 0.8333, 0.1667, 0.3972], ["Si", 1.0, 0.5, 0.3581], ["Si", 0.1667, 0.8333, 0.3581], ["Si", 0.0, 0.0, 0.3581], ["Si", 0.1667, 0.3333, 0.3581], ["Si", 0.3333, 0.6667, 0.3581], ["Si", 0.3333, 0.1667, 0.3581], ["Si", 0.5, 0.5, 0.3581], ["Si", 0.6667, 0.8333, 0.3581], ["Si", 0.5, 1.0, 0.3581], ["Si", 0.6667, 0.3333, 0.3581], ["Si", 0.8333, 0.6667, 0.3581], ["Si", 0.8333, 0.1667, 0.3581], ["C", 0.1667, 0.6667, 0.3451], ["C", 0.3333, 0.0, 0.3451], ["C", 0.1667, 0.1667, 0.3451], ["C", 0.3333, 0.5, 0.3451], ["C", 0.5, 0.8333, 0.3451], ["C", 0.5, 0.3333, 0.3451], ["C", 0.6667, 0.6667, 0.3451], ["C", 0.8333, 0.0, 0.3451], ["C", 0.6667, 0.1667, 0.3451], ["C", 0.8333, 0.5, 0.3451], ["C", 0.0, 0.8333, 0.3451], ["C", 0.0, 0.3333, 0.3451], ["H", 0.1667, 0.6667, 0.3229], ["H", 0.3333, 0.0, 0.3229], ["H", 0.1667, 0.1667, 0.3229], ["H", 0.3333, 0.5, 0.3229], ["H", 0.5, 0.8333, 0.3229], ["H", 0.5, 0.3333, 0.3229], ["H", 0.6667, 0.6667, 0.3229], ["H", 0.8333, 0.0, 0.3229], ["H", 0.6667, 0.1667, 0.3229], ["H", 0.8333, 0.5, 0.3229], ["H", 0.0, 0.8333, 0.3229], ["H", 0.0, 0.3333, 0.3229], ["Si", 0.9984, 0.4968, 0.0006], ["Si", 0.1634, 0.8348, 0.9995], ["Si", 0.9961, 0.9978, 0.0015], ["Si", 0.163, 0.3314, 0.0016], ["Si", 0.3279, 0.6625, 0.9985], ["Si", 0.3253, 0.1629, 0.9998], ["Si", 0.4972, 0.4986, 0.0019], ["Si", 0.6658, 0.8289, 0.9992], ["Si", 0.4999, 0.0117, 0.9976], ["Si", 0.6697, 0.3329, 0.0004], ["Si", 0.8309, 0.6656, 0.0015], ["Si", 0.8307, 0.1611, 0.9987], ["C", 0.1653, 0.6681, 0.0122], ["C", 0.3312, 0.9995, 0.0127], ["C", 0.1632, 0.166, 0.0138], ["C", 0.3315, 0.5, 0.0136], ["C", 0.498, 0.8357, 0.0088], ["C", 0.4972, 0.3296, 0.0119], ["C", 0.6641, 0.6656, 0.0144], ["C", 0.8289, 0.995, 0.0129], ["C", 0.6668, 0.166, 0.0131], ["C", 0.8337, 0.5002, 0.013], ["C", 0.9976, 0.8314, 0.0137], ["C", 0.9954, 0.3294, 0.0136], ["Si", 0.1666, 0.6673, 0.0516], ["Si", 0.3333, 0.9999, 0.0516], ["Si", 0.1661, 0.1667, 0.0523], ["Si", 0.3329, 0.5003, 0.0522], ["Si", 0.4996, 0.8341, 0.0507], ["Si", 0.499, 0.3318, 0.0517], ["Si", 0.6665, 0.6672, 0.0526], ["Si", 0.8322, 0.9988, 0.0518], ["Si", 0.6667, 0.1662, 0.0517], ["Si", 0.8337, 0.4998, 0.0521], ["Si", 0.9996, 0.8327, 0.0523], ["Si", 0.9984, 0.332, 0.052], ["C", 0.1667, 0.5, 0.0649], ["C", 0.3333, 0.8333, 0.0649], ["C", 0.1667, 1.0, 0.0649], ["C", 0.3333, 0.3333, 0.0649], ["C", 0.5, 0.6667, 0.0649], ["C", 0.5, 0.1667, 0.0649], ["C", 0.6667, 0.5, 0.0649], ["C", 0.8333, 0.8333, 0.0649], ["C", 0.6667, 1.0, 0.0649], ["C", 0.8333, 0.3333, 0.0649], ["C", 0.0, 0.6667, 0.0649], ["C", 0.0, 0.1667, 0.0649], ["Si", 0.1667, 0.5, 0.104], ["Si", 0.3333, 0.8333, 0.104], ["Si", 0.1667, 1.0, 0.104], ["Si", 0.3333, 0.3333, 0.104], ["Si", 0.5, 0.6667, 0.104], ["Si", 0.5, 0.1667, 0.104], ["Si", 0.6667, 0.5, 0.104], ["Si", 0.8333, 0.8333, 0.104], ["Si", 0.6667, 1.0, 0.104], ["Si", 0.8333, 0.3333, 0.104], ["Si", 0.0, 0.6667, 0.104], ["Si", 0.0, 0.1667, 0.104], ["C", 0.1667, 0.6667, 0.1171], ["C", 0.3333, 0.0, 0.1171], ["C", 0.1667, 0.1667, 0.1171], ["C", 0.3333, 0.5, 0.1171], ["C", 0.5, 0.8333, 0.1171], ["C", 0.5, 0.3333, 0.1171], ["C", 0.6667, 0.6667, 0.1171], ["C", 0.8333, 0.0, 0.1171], ["C", 0.6667, 0.1667, 0.1171], ["C", 0.8333, 0.5, 0.1171], ["C", 0.0, 0.8333, 0.1171], ["C", 0.0, 0.3333, 0.1171], ["Si", 0.1667, 0.6667, 0.1561], ["Si", 0.3333, 0.0, 0.1561], ["Si", 0.1667, 0.1667, 0.1561], ["Si", 0.3333, 0.5, 0.1561], ["Si", 0.5, 0.8333, 0.1561], ["Si", 0.5, 0.3333, 0.1561], ["Si", 0.6667, 0.6667, 0.1561], ["Si", 0.8333, 0.0, 0.1561], ["Si", 0.6667, 0.1667, 0.1561], ["Si", 0.8333, 0.5, 0.1561], ["Si", 0.0, 0.8333, 0.1561], ["Si", 0.0, 0.3333, 0.1561], ["C", 1.0, 0.5, 0.1689], ["C", 0.1667, 0.8333, 0.1689], ["C", 0.0, 0.0, 0.1689], ["C", 0.1667, 0.3333, 0.1689], ["C", 0.3333, 0.6667, 0.1689], ["C", 0.3333, 0.1667, 0.1689], ["C", 0.5, 0.5, 0.1689], ["C", 0.6667, 0.8333, 0.1689], ["C", 0.5, 1.0, 0.1689], ["C", 0.6667, 0.3333, 0.1689], ["C", 0.8333, 0.6667, 0.1689], ["C", 0.8333, 0.1667, 0.1689], ["Si", 1.0, 0.5, 0.2081], ["Si", 0.1667, 0.8333, 0.2081], ["Si", 0.0, 0.0, 0.2081], ["Si", 0.1667, 0.3333, 0.2081], ["Si", 0.3333, 0.6667, 0.2081], ["Si", 0.3333, 0.1667, 0.2081], ["Si", 0.5, 0.5, 0.2081], ["Si", 0.6667, 0.8333, 0.2081], ["Si", 0.5, 1.0, 0.2081], ["Si", 0.6667, 0.3333, 0.2081], ["Si", 0.8333, 0.6667, 0.2081], ["Si", 0.8333, 0.1667, 0.2081], ["C", 0.1667, 0.6667, 0.2211], ["C", 0.3333, 0.0, 0.2211], ["C", 0.1667, 0.1667, 0.2211], ["C", 0.3333, 0.5, 0.2211], ["C", 0.5, 0.8333, 0.2211], ["C", 0.5, 0.3333, 0.2211], ["C", 0.6667, 0.6667, 0.2211], ["C", 0.8333, 0.0, 0.2211], ["C", 0.6667, 0.1667, 0.2211], ["C", 0.8333, 0.5, 0.2211], ["C", 0.0, 0.8333, 0.2211], ["C", 0.0, 0.3333, 0.2211], ["H", 0.1667, 0.6667, 0.2432], ["H", 0.3333, 0.0, 0.2432], ["H", 0.1667, 0.1667, 0.2432], ["H", 0.3333, 0.5, 0.2432], ["H", 0.5, 0.8333, 0.2432], ["H", 0.5, 0.3333, 0.2432], ["H", 0.6667, 0.6667, 0.2432], ["H", 0.8333, 0.0, 0.2432], ["H", 0.6667, 0.1667, 0.2432], ["H", 0.8333, 0.5, 0.2432], ["H", 0.0, 0.8333, 0.2432], ["H", 0.0, 0.3333, 0.2432], ["O", 0.8046, 0.6559, 0.6012], ["Si", 0.4346, 0.1125, 0.6198], ["O", 0.0335, 0.452, 0.8127], ["O", 0.8954, 0.5718, 0.7951], ["O", 0.8265, 0.1407, 0.9658], ["O", 0.4895, 0.4782, 0.8118], ["Si", 0.2165, 0.2721, 0.7611], ["O", 0.9024, 0.3673, 0.8862], ["O", 0.5672, 0.8533, 0.9113], ["O", 0.0068, 0.9944, 0.9679], ["Si", 0.554, 0.8396, 0.8797], ["Si", 0.0141, 0.9454, 0.8393], ["O", 0.2992, 0.6306, 0.9648], ["O", 0.7415, 0.3286, 0.6853], ["O", 0.1368, 0.3511, 0.745], ["Si", 0.048, 0.4381, 0.7483], ["Si", 0.4947, 0.768, 0.6218], ["O", 0.4971, 0.0307, 0.5999], ["Si", 0.1543, 0.4814, 0.9543], ["O", 0.6745, 0.0412, 0.8213], ["Si", 0.2639, 0.7783, 0.8505], ["O", 0.4998, 0.0449, 0.6809], ["O", 0.166, 0.2228, 0.8904], ["O", 0.3686, 0.6813, 0.5985], ["O", 0.3116, 0.5651, 0.8061], ["O", 0.9917, 0.4962, 0.5976], ["O", 0.3713, 0.3352, 0.7439], ["O", 0.3203, 0.4082, 0.6459], ["O", 0.6207, 0.4991, 0.6441], ["O", 0.4395, 0.8498, 0.6427], ["Si", 0.0427, 0.0612, 0.8999], ["O", 0.4607, 0.1152, 0.8187], ["O", 0.3604, 0.1794, 0.5999], ["O", 0.9028, 0.3488, 0.7665], ["O", 0.0327, 0.2766, 0.6446], ["O", 0.7335, 0.4506, 0.7311], ["O", 0.5138, 0.5177, 0.9684], ["Si", 0.3295, 0.0827, 0.8402], ["O", 0.6902, 0.166, 0.9233], ["Si", 0.1473, 0.9981, 0.9536], ["Si", 0.6188, 0.6366, 0.8012], ["O", 0.5585, 0.2231, 0.6411], ["O", 0.275, 0.3852, 0.8475], ["O", 0.6416, 0.8447, 0.6016], ["Si", 0.7199, 0.92, 0.8275], ["O", 0.505, 0.056, 0.9643], ["Zn", 0.3404, 0.337, 0.7042], ["O", 0.528, 0.6764, 0.6439], ["O", 0.2281, 0.2993, 0.7938], ["O", 0.2149, 0.8049, 0.6781], ["Si", 0.4874, 0.5209, 0.6567], ["Si", 0.7783, 0.3813, 0.8702], ["O", 0.0161, 0.4911, 0.967], ["Si", 0.6546, 0.503, 0.6119], ["Zn", 0.9032, 0.2543, 0.9185], ["Si", 0.8409, 0.4597, 0.708], ["O", 0.2917, 0.1403, 0.9662], ["O", 0.8514, 0.5047, 0.8465], ["Si", 0.8853, 0.4135, 0.7954], ["O", 0.6883, 0.3338, 0.9671], ["Si", 0.6397, 0.1901, 0.6664], ["O", 0.5183, 0.2812, 0.9278], ["O", 0.2311, 0.7421, 0.8173], ["Si", 0.0949, 0.6238, 0.6186], ["Zn", 0.1329, 0.0597, 0.7231], ["O", 0.7266, 0.2945, 0.805], ["Si", 0.6292, 0.164, 0.8255], ["Zn", 0.7213, 0.9906, 0.9368], ["Zn", 0.0519, 0.06, 0.6648], ["Zn", 0.9079, 0.8471, 0.6265], ["Si", 0.5994, 0.2047, 0.9445], ["O", 0.91, 0.0729, 0.9131], ["O", 0.1513, 0.5879, 0.7665], ["O", 0.3811, 0.2156, 0.8615], ["O", 0.5167, 0.5029, 0.5974], ["O", 0.6666, 0.2237, 0.8568], ["O", 0.6913, 0.8843, 0.861], ["O", 0.3106, 0.9989, 0.6406], ["O", 0.4372, 0.4281, 0.8934], ["O", 0.4865, 0.5046, 0.6893], ["O", 0.6924, 0.4376, 0.8888], ["Si", 0.6623, 0.6453, 0.9547], ["O", 0.1636, 0.3462, 0.968], ["O", 0.4133, 0.7775, 0.8612], ["O", 0.8908, 0.9701, 0.8238], ["O", 0.9974, 0.8544, 0.6631], ["O", 0.8482, 0.1644, 0.6017], ["O", 0.184, 0.5566, 0.6346], ["O", 0.0021, 0.79, 0.8333], ["O", 0.6734, 0.3738, 0.5984], ["O", 0.0201, 0.9892, 0.6001], ["O", 0.1621, 0.7777, 0.6007], ["O", 0.8794, 0.0028, 0.6444], ["Zn", 0.0954, 0.5259, 0.8917], ["O", 0.9996, 0.638, 0.6424], ["Si", 0.3222, 0.4267, 0.8156], ["O", 0.6108, 0.7822, 0.8092], ["Si", 0.182, 0.4033, 0.6308], ["O", 0.1567, 0.8577, 0.9656], ["O", 0.6707, 0.8025, 0.964], ["O", 0.9294, 0.6215, 0.6934], ["O", 0.8097, 0.6604, 0.9678], ["O", 0.6413, 0.6324, 0.7691], ["Si", 0.8746, 0.6299, 0.8252], ["Si", 0.3656, 0.9194, 0.6623], ["Si", 0.5715, 0.4284, 0.9095], ["O", 0.984, 0.4489, 0.7186], ["O", 0.1768, 0.0579, 0.8276], ["O", 0.7453, 0.142, 0.652], ["O", 0.119, 0.097, 0.7579], ["O", 0.001, 0.9615, 0.8722], ["O", 0.1217, 0.0002, 0.921], ["Si", 0.3134, 0.3114, 0.8732], ["O", 0.7391, 0.6529, 0.8234], ["O", 0.1348, 0.6691, 0.8689], ["Zn", 0.5903, 0.4745, 0.747], ["O", 0.6504, 0.5916, 0.9235], ["Si", 0.8729, 0.1442, 0.6342], ["Si", 0.0384, 0.7315, 0.6708], ["Si", 0.18, 0.5927, 0.8002], ["O", 0.1987, 0.1491, 0.6904], ["O", 0.3027, 0.9417, 0.857], ["O", 0.1182, 0.4391, 0.9225], ["O", 0.1791, 0.3558, 0.5991]]}, "definitions": "The barrier for holes is the channel's valence edge less the insulator's, and that for electrons is the insulator's conduction edge less the channel's. By our own rule, the glass's valence edge passes over one filled level for every 20 anions, which in oxides usually puts it 0.2 to 0.7 eV under the highest, and with nitrogen can put it further. Its conduction edge passes over up to as many empty levels that are spread over fewer than ten atoms.", "run_times": ["r²SCAN and HSE06 on the channel's crystal (8 atoms): 8 s on 16 vCPUs (Intel Xeon).", "melt, quench and vibrations of the glass with PET-MAD, 6 runs (112 atoms): 1,899 to 2,480 s each on 4 vCPUs (AMD EPYC).", "r²SCAN relaxation of the glass in the DFT code, 6 runs (112 atoms): 128 to 332 s each on 16 vCPUs (AMD EPYC).", "levels of the glass in the DFT code, once with HSE06 and twice with dielectric-dependent PBE0, 6 runs (112 atoms): 210 to 525 s each on 16 vCPUs (AMD EPYC, Intel Xeon).", "melt and quench of the insulator on the channel with PET-MAD, 10 runs (292 atoms): 626 to 8,616 s each on 16 vCPUs (AMD EPYC, Intel Xeon).", "r²SCAN relaxation of the stack in the DFT code, 10 runs (388 atoms): 151 to 370 s each on 16 vCPUs (AMD EPYC, Intel Xeon)."]}